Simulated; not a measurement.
{"formula": "K4Cr3Cl10", "space_group": "I4/mmm", "property": "plasma frequency and Fermi velocity", "method": {"name": "r²SCAN+U+rVV10 (U = 1 eV on Cr)", "program": "The DFT code and BoltzTraP2 26.3.1", "known_error": "In our tests on 28 metals, its plasma frequencies missed the measured ones by 13% in the median and were mostly too high, most of all in the magnets Fe and FeSn, at 1.7 and 2.6 times the measured."}, "notes": ["BoltzTraP2 interpolated the bands from 157 irreducible k-points. The sums over the Fermi surface are at 300 K, without spin–orbit coupling. The plasma frequency is Drude's, unscreened. All electrons are taken to have one mean free path λ, which isn't calculated. Correlations that make electrons heavier are left out.", "These figures depend on the U, and this method can leave a real Mott insulator metallic.", "These are the figures of the magnetic order that is given, and can change much with that order.", "The remaining notes are on the crystal's structure and ground state.", "r²SCAN+U+rVV10 can choose the wrong magnetic order, or give one to a crystal that really has none."], "caution": "Some of these results are doubtful; see the notes after them.", "structure": {"cell": {"a": 4.923, "c": 34.893}, "sites": [["K", "4e", 0, 0, 0.2997], ["K", "4e", 0, 0, 0.431], ["Cr", "2a", 0, 0, 0], ["Cr", "4e", 0, 0, 0.142], ["Cl", "4c", 0, 0.5, 0], ["Cl", "4e", 0, 0, 0.0725], ["Cl", "4e", 0, 0, 0.2117], ["Cl", "8g", 0, 0.5, 0.1402]], "relaxed_in": "r²SCAN+U+rVV10 (U = 1 eV on Cr)", "starting_structure": "a calculated one from the Alexandria database"}, "values": {"plasma_frequency_eV": 1.77, "rms_fermi_velocity_1e5_m_per_s": 4.76, "resistivity_times_mean_free_path_1e-16_ohm_m2": 83.0, "lowest_plasma_frequency_eV": 0.14, "highest_plasma_frequency_eV": 2.17, "resistivity_times_mean_free_path_along_best_axis_1e-16_ohm_m2": 55.5, "resistivity_times_mean_free_path_along_worst_axis_1e-16_ohm_m2": null, "spin_polarisation_of_current_percent": 100}, "ground_state": {"method": "r²SCAN+U+rVV10", "program": "dft", "energy_above_hull_meV_per_atom": 25, "magnetic_order": "ferromagnetic", "kind_of_order_is_decided_in_this_method": false}, "notes_on_the_results": {"notes": ["The plasma frequency is 2.17 eV in the ab plane and 0.14 along c, with a root mean square of 1.77.", "The resistivity times λ is 55.5 × 10⁻¹⁶ Ω m² in the ab plane and 8000 along c, with a harmonic mean of 83.0. A product of over 999 isn't given as a value, since it is only rough, and the k-mesh's noise can make it far too low.", "The mean plasma frequency is 1.77 eV for the majority spin and 0.00 eV for the minority spin, which add in squares. In these sums the two spins have 0.13 and 0.00 states per eV and atom. With one relaxation time, the current's spin polarisation is 100%, in favour of the majority spin.", "A plasma frequency under 0.2 eV may be mostly the k-mesh's noise.", "The remaining notes are on the crystal's structure and ground state.", "The magnetic order is undecided, since the lowest states are too close to rank with confidence.", "The Cr ions lie on a symmetry axis and, by a rough count from the net moment, may have their d level partly filled, and no run started from a Jahn–Teller distortion that alternates from ion to ion. So r²SCAN+U+rVV10 could have missed a gap that needs such a distortion, or an order of the orbitals or charges.", "The crystal comes out as a metal with its U, which suits insulators: a U favours moments, and an order of charges or orbitals that would open a gap can be missed."]}, "run_times": {"this_property": ["r²SCAN+U+rVV10 single point with band energies, 5 runs (17 atoms, 200 k-points, spin-polarised): from 28 s (bands at 30 k-points) to 92 s (bands at 320 k-points) on 16 vCPUs, summing to 4.2 min.", "BoltzTraP2, band interpolation and Boltzmann transport, 3 runs (17 atoms, 6 bands): from 2 s (30 irreducible k-points) to 3 s (157 irreducible k-points) on 4 vCPUs (AMD EPYC), summing to 7 s.", "Together these used 67 vCPU-minutes."]}}